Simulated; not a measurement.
{"formula": "Mg3PdPt12", "space_group": "P4/mmm", "property": "relaxed structure and formation energy", "method": {"name": "r²SCAN", "program": "our DFT code", "known_error": "On alloys and other crystals with few anions or none in our tests, it missed measured formation enthalpies by 0.05 eV per atom and volumes by 1.5% on average. Its competing phases and elements may have used any of our builds. Put on one zero, their energies agreed within 0.13 meV per atom in nine of ten, but about one magnetic run in fifty ended in another state."}, "notes": ["A learned potential took the relaxation's first steps, and DFT finished it. No distortion of lower symmetry was looked for, except any that an order of spins or orbitals brings, so the crystal may be unstable against one.", "The values with spin–orbit coupling rest on a further run, with no atom moved. All the others leave it out. In our tests on six compounds, our DFT code and VASP differed by 0.01 eV per atom on average in the coupling's effect on the formation energy.", "The hull is built from a list of measured and predicted phases of these elements, in the same method. Most of those were relaxed by a learned potential and then loosely by DFT, which in a few left the potential's cell as it was.", "In our tests the cohesive energies of 22 transition metals missed by 0.4 eV per atom on average, and a compound carries its elements' errors in proportion.", "The states at the Fermi level are averaged over about 0.1 eV.", "A label such as Mg1 counts that element's sites, in the structure's order.", "The formation energy is relative to hcp Mg, fcc Pd (ferromagnetic in r²SCAN, unlike the real metal; the moments lower that metal by about 10 meV per Pd atom) and fcc Pt.", "Our list of phases has no other structure of this formula, so none was compared."], "values": {"formation_energy_eV_per_atom": -0.491, "energy_above_hull_meV_per_atom": 0, "cohesive_energy_eV_per_atom": 5.33, "band_gap_eV": 0.0, "states_at_fermi_level_per_eV_per_atom": 0.82, "unenhanced_sommerfeld_coefficient_mJ_per_K2_per_mol_of_atoms": 1.92, "density_g_per_cm3": 17.27, "volume_Å3_per_atom": 15.15, "magnetic_order": "none", "formation_energy_with_spin_orbit_eV_per_atom": -0.467, "band_gap_with_spin_orbit_eV": 0.0, "states_at_fermi_level_with_spin_orbit_per_eV_per_atom": 0.84, "dimensions_of_bonding": 3, "is_polar": false, "nearest_neighbours_Å": {"Mg–Pt": 2.77, "Pd–Pt": 2.77, "Pt–Pt": 2.77}, "neighbours": {"Mg1 and Mg2": "12 Pt at 2.77 to 2.78 Å [cuboctahedron]", "Pd": "12 Pt (4 at 2.77 and 8 at 2.79 Å) [cuboctahedron]", "Pt1, Pt3 and Pt4": "4 Mg at 2.77 to 2.78 Å and 8 Pt at 2.77 to 2.78 Å [cuboctahedron]", "Pt2": "4 Pd at 2.77 Å and 8 Pt at 2.79 Å [cuboctahedron]", "Pt5": "8 Pt (6 at 2.77 and 2 at 2.79 Å), 2 Mg at 2.77 Å and 2 Pd at 2.79 Å [cuboctahedron]"}, "shortest_distances_of_other_pairs_Å": {"Mg–Mg": 3.92, "Pd–Pd": 3.92, "Mg–Pd": 3.95}, "lowest_mixture_of_other_formulas": [{"formula": "Mg2PdPt9", "space_group": "P4/mmm", "share_of_atoms": 0.75, "formation_energy_eV_per_atom": -0.445, "structure_is_from": "Alexandria"}, {"formula": "MgPt3", "space_group": "Pm-3m", "share_of_atoms": 0.25, "formation_energy_eV_per_atom": -0.625, "structure_is_from": "the Materials Project"}], "energy_above_that_mixture_meV_per_atom": -1}, "structure": {"cell": {"a": 3.922, "c": 15.757}, "sites": [["Mg", "1a", 0, 0, 0], ["Mg", "2g", 0, 0, 0.2491], ["Pd", "1b", 0, 0, 0.5], ["Pt", "1c", 0.5, 0.5, 0], ["Pt", "1d", 0.5, 0.5, 0.5], ["Pt", "2h", 0.5, 0.5, 0.2495], ["Pt", "4i", 0, 0.5, 0.1246], ["Pt", "4i", 0, 0.5, 0.3737]], "relaxed_in": "r²SCAN", "before_relaxation": {"source": "a calculated one from the Alexandria database", "space_group": "P4/mmm", "cell": {"a": 3.945, "c": 15.956}, "sites": [["Mg", "1a", 0, 0, 0], ["Mg", "2g", 0, 0, 0.2489], ["Pd", "1b", 0, 0, 0.5], ["Pt", "1c", 0.5, 0.5, 0], ["Pt", "1d", 0.5, 0.5, 0.5], ["Pt", "2h", 0.5, 0.5, 0.2492], ["Pt", "4i", 0, 0.5, 0.1245], ["Pt", "4i", 0, 0.5, 0.3735]]}}, "notes_on_the_results": {"notes": ["The relaxed crystal is itself among the listed phases, one from Alexandria.", "No lower state came from starting with parallel or opposed spins."]}, "run_times": {"relaxation_and_ground_state": ["The learned potential PET-MAD, first guess at the structure, which DFT may not use (16 atoms): 12 s on 4 vCPUs (AMD EPYC).", "Our DFT code, r²SCAN single point, 3 runs (16 atoms): from 24 s (243 k-points, light settings) to 26 s (32 k-points, spin-polarised) on 4 vCPUs (Intel Xeon), summing to 75 s.", "Our DFT code, r²SCAN single point, 10 runs: from 12 s (16 atoms, 243 k-points, spin-polarised, light settings) to 46 s (32 atoms, 98 k-points, spin-polarised, light settings) on 16 vCPUs (Intel Xeon), summing to 3.4 min.", "Our DFT code, r²SCAN relaxation, 2 runs (16 atoms): 15 s (196 k-points, 5 steps) and 33 s (864 k-points, 4 steps) on 16 vCPUs (Intel Xeon).", "Our DFT code, r²SCAN single point with band energies (16 atoms, 196 k-points, bands at 111 k-points): 26 s on 16 vCPUs (Intel Xeon).", "Our DFT code, r²SCAN single point with density of states (16 atoms, 98 k-points, 784-point k-mesh for the density of states): 18 s on 16 vCPUs (Intel Xeon).", "Our DFT code, r²SCAN+SOC single point with density of states (16 atoms, 98 k-points, 784-point k-mesh for the density of states): 92 s on 16 vCPUs (Intel Xeon).", "Together these used 1.8 vCPU-hours."]}}